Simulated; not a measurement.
{"formula": "La2MgSnO6", "space_group": "P2_1/c", "property": "Seebeck coefficient against doping and temperature", "of": {"carriers": "electrons"}, "method": {"name": "Boltzmann equation at a constant relaxation time, on r²SCAN's bands with spin–orbit coupling", "program": "The DFT code and BoltzTraP2 26.3.1", "known_error": "In our only tests with gaps over 1 eV in r²SCAN, on three oxides and TiCoSb, whose gaps reach 2.2 eV, it fell short of all 14 measured coefficients, typically by a third. Our checks add no k-points between the lines that a note describes, so a value can occasionally be off by several times what they show, above all where many bands cross near an edge, as in a supercell."}, "notes": ["Each mass is that of one parabolic band with as many electrons and the same conductivity or Seebeck coefficient.", "The values without an axis are for grains of all orientations side by side. In so low a symmetry the axes are the conductivity's principal ones, which are found anew at each doping and temperature.", "While one sign of carrier conducts, the coefficient depends on how the relaxation time changes with energy, and not on its length. The second set of values has scattering in proportion to the density of states, which in doped crystals missed measurements by more, nearly always falling short, and sometimes had the wrong sign.", "The highest power factor is sought among the dopings of 10¹⁷ to 10²¹ per cm³ that give the coefficient the carriers' own sign, and leave the Fermi level within 0.5 eV of the gap.", "Doping only moves the Fermi level in the static crystal's bands, which is crude at 10²¹ per cm³. Phonon drag and polarons are left out, and whether the crystal can be so doped or so heated isn't calculated.", "The remaining notes are on the crystal's structure and ground state.", "The gap in r²SCAN is typically 20 to 30% too narrow, by our tests."], "caution": "The crystal's structure or ground state is in some doubt; see the notes after the results.", "values": {"net_doping_per_cm3": [1e+18, 1e+19, 1e+20, 1e+21], "seebeck_coefficient_microvolt_per_K": {"300 K": [-442, -248, -90, -7], "600 K": [-533, -337, -155, -32], "900 K": [-603, -406, -218, -74]}, "seebeck_coefficient_with_scattering_by_density_of_states_microvolt_per_K": {"300 K": [-393, -202, -54, 34], "600 K": [-479, -283, -104, 21], "900 K": [-547, -350, -162, -18]}, "seebeck_coefficient_by_axis_microvolt_per_K": {"best conducting": {"300 K": [-442, -248, -89, -6], "600 K": [-533, -336, -154, -32], "900 K": [-602, -405, -217, -75]}, "second": {"300 K": [-442, -248, -90, -9], "600 K": [-534, -337, -156, -33], "900 K": [-603, -406, -218, -74]}, "third": {"300 K": [-442, -249, -90, -7], "600 K": [-534, -338, -156, -32], "900 K": [-603, -406, -218, -74]}}, "conductivity_over_relaxation_time_1e18_per_ohm_m_s": {"300 K": [0.04, 0.4, 3.7, 18], "600 K": [0.036, 0.36, 3.3, 15], "900 K": [0.024, 0.24, 2.2, 10]}, "conductivity_over_relaxation_time_by_axis_1e18_per_ohm_m_s": {"best conducting": {"300 K": [0.049, 0.48, 4.4, 21], "600 K": [0.043, 0.43, 3.9, 18], "900 K": [0.029, 0.29, 2.6, 12]}, "second": {"300 K": [0.039, 0.38, 3.5, 18], "600 K": [0.035, 0.34, 3.2, 15], "900 K": [0.023, 0.23, 2.1, 10]}, "third": {"300 K": [0.034, 0.33, 3.1, 16], "600 K": [0.03, 0.3, 2.8, 13], "900 K": [0.021, 0.2, 1.8, 8.8]}}, "fermi_level_above_the_conduction_band_bottom_eV": {"300 K": [-0.07, 0.0, 0.1, 0.39], "600 K": [-0.2, -0.07, 0.08, 0.32], "900 K": [-0.37, -0.19, 0.01, 0.24]}, "conductivity_mass_in_electron_masses": {"300 K": [0.7, 0.71, 0.77, 1.5], "600 K": [0.78, 0.79, 0.86, 1.9], "900 K": [1.2, 1.2, 1.3, 2.7]}, "seebeck_mass_in_electron_masses": {"300 K": [0.67, 0.67, 0.68, null], "600 K": [0.68, 0.68, 0.69, 0.54], "900 K": [0.78, 0.78, 0.8, 0.86]}, "highest_power_factor_over_relaxation_time_1e10_W_per_m_K2_s": {"300 K": 3.2, "600 K": 7.9, "900 K": 11}, "doping_at_that_power_factor_per_cm3": {"300 K": 4e+19, "600 K": 1e+20, "900 K": 2e+20}, "seebeck_coefficient_at_that_power_factor_microvolt_per_K": {"300 K": -137, "600 K": -152, "900 K": -173}, "gap_of_these_bands_eV": 4.81}, "structure": {"cell": {"a": 5.64, "b": 5.732, "c": 9.804, "beta": 124.98}, "sites": [["La", "4e", 0.2389, 0.0412, 0.7496], ["Mg", "2a", 0, 0, 0], ["Sn", "2d", 0.5, 0, 0.5], ["O", "4e", 0.1613, 0.2066, 0.4519], ["O", "4e", 0.245, 0.7097, 0.4507], ["O", "4e", 0.3426, 0.0268, 0.2516]], "relaxed_in": "r²SCAN", "starting_structure": "a calculated one from the Materials Project"}, "ground_state": {"method": "r²SCAN", "program": "dft", "energy_above_hull_meV_per_atom": 0, "magnetic_order": "none"}, "notes_on_the_results": {"notes": ["The bands have a gap of 4.81 eV, against a gap of 4.81 eV without spin–orbit coupling. r²SCAN puts empty f bands too low and filled ones too high, so these results would be unreliable if the narrow f bands of La lay near a band edge, which this calculation doesn't tell.", "Within 0.3 eV of their bottom, the conduction bands have minima at Γ (one valley).", "The sums count the calculated bands' states within 1.2 eV of the band edges, with BoltzTraP2's limit on the Fermi function's argument (fd._FD_XMAX) set to 60. For the second set, our script finds the mean squared velocity at each energy in bins of 0.005 meV, on up to eight randomly shifted k-meshes. Some of the higher conduction bands in that range were left out, which can make the values at 900 K slightly off.", "BoltzTraP2 interpolated the bands from 509 k-points that symmetry leaves distinct, and misses further points near the edges by about 1 meV. The crystal's lattice planes lie up to 8.0 Å apart, so each k-point near a band edge was put on a line of 12 across the zone, at right angles to those planes. As a check, the sums were repeated with lines of half as many, and with a Fourier series that is smoother from one line to the next, each time with other random shifts. That changes the given tables of Seebeck coefficients and conductivities by 1% or less, with a coefficient's size taken as at least 86 μV/K and at most 500. A Seebeck mass is also null where the coefficient is under 10 μV/K in size.", "The remaining notes are on the crystal's structure and ground state.", "Learned potentials relaxed some other structures of this formula and put them higher, and DFT didn't calculate them, so one may still be lower."]}, "run_times": {"this_property": ["r²SCAN+SOC single point with band energies, 3 runs (20 atoms, 36 k-points): from 20 s (bands at 48 k-points) to 46 s (bands at 102 k-points) on 16 vCPUs (AMD EPYC), summing to 91 s.", "r²SCAN+SOC single point with band energies, 2 runs (20 atoms, 36 k-points, bands at 185 k-points): 71 s to 4.4 min each on 16 vCPUs (Intel Xeon).", "BoltzTraP2, band interpolation and Boltzmann transport, 3 runs (20 atoms, 37 bands): from 57 s (320 irreducible k-points) to 62 s (509 irreducible k-points) on 4 vCPUs (AMD EPYC), summing to 2.9 min.", "BoltzTraP2, band interpolation and search for valleys (20 atoms, 37 bands, 145 irreducible k-points): 3 s on 4 vCPUs (AMD EPYC).", "Together these used 2.1 vCPU-hours."]}}